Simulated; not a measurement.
{"formula": "KMgP3O9", "space_group": "P-6c2", "property": "infrared spectrum", "method": {"name": "r²SCAN, from the harmonic vibrations at Γ and the Born charges", "program": "dft", "known_error": "In our tests of r²SCAN on 200 measured infrared and Raman lines of 41 crystals, half of the frequencies were within 1.6% and nine in ten within 7%, soft ones worst, but no intensity was compared with a measurement."}, "notes": ["By symmetry, the optical modes are 7A1′ + 12E″, seen in Raman spectra alone; 6A2″, seen in infrared spectra alone; 15E′, seen in both Raman and infrared spectra; and 5A1″ + 9A2′, seen in neither.", "Only a few kinds of bond are examined in naming a mode's motion, so it may also stretch others.", "The lines are at their harmonic, transverse frequencies. Stability away from Γ wasn't calculated. Intensities are areas, averaged over directions and for a mole of the formula as it's written. A relative one has the largest as 100, and is null where symmetry forbids the line. Brackets give the direction of the field that is absorbed. Only the main shares of the kinetic energy are given.", "The remaining notes are on the crystal's structure and ground state.", "A real form can lie above another if it is made at high pressure or temperature. DFT can also misrank two forms, as r²SCAN puts rutile above anatase, and hcp Co above bcc.", "The gap in r²SCAN is typically 20 to 30% too narrow, by our tests."], "caution": "Some of these results are doubtful; see the notes after them.", "structure": {"cell": {"a": 6.623, "c": 9.822}, "sites": [["K", "2a", 0, 0, 0], ["Mg", "2c", "1/3", "2/3", 0], ["P", "6k", 0.4416, 0.049, 0.25], ["O", "6k", 0.4275, 0.2839, 0.25], ["O", "12l", 0.0741, 0.4115, 0.12]], "relaxed_in": "r²SCAN", "starting_structure": "a measured one from the Crystallography Open Database"}, "values": {"infrared_active_lines": 21, "strongest_line_cm-1": 1262, "its_intensity_km_per_mol": 1924, "total_intensity_km_per_mol": 8884, "highest_polar_longitudinal_frequency_cm-1": 1351, "lines": [{"frequency_cm-1": 80, "symmetry": "E″", "relative_intensity": null, "raman_active": true, "kinetic_energy": "O 75%, P 15%", "motion": "turns P₃O₉ groups"}, {"frequency_cm-1": 98, "symmetry": "A2′", "relative_intensity": null, "raman_active": false, "kinetic_energy": "K 77%"}, {"frequency_cm-1": 100, "symmetry": "E″", "relative_intensity": null, "raman_active": true, "kinetic_energy": "O 61%, K 27%"}, {"frequency_cm-1": 102, "symmetry": "A2″ (∥ c)", "relative_intensity": 0, "raman_active": false, "kinetic_energy": "K 51%, O 45%"}, {"frequency_cm-1": 112, "symmetry": "A2″ (∥ c)", "relative_intensity": 2, "raman_active": false, "kinetic_energy": "O 62%, K 35%", "motion": "bends P₃O₉ groups"}, {"frequency_cm-1": 112, "symmetry": "E′ (⊥ c)", "relative_intensity": 0, "raman_active": true, "kinetic_energy": "O 60%, P 40%", "motion": "shifts P₃O₉ groups"}, {"frequency_cm-1": 121, "symmetry": "E″", "relative_intensity": null, "raman_active": true, "kinetic_energy": "O 62%, K 37%", "motion": "bends P₃O₉ groups"}, {"frequency_cm-1": 129, "symmetry": "A1″", "relative_intensity": null, "raman_active": false, "kinetic_energy": "O 83%, P 17%", "motion": "bends P₃O₉ groups"}, {"frequency_cm-1": 135, "symmetry": "E′ (⊥ c)", "relative_intensity": 6, "raman_active": true, "kinetic_energy": "K 86%"}, {"frequency_cm-1": 157, "symmetry": "E″", "relative_intensity": null, "raman_active": true, "kinetic_energy": "O 74%, K 25%", "motion": "bends P₃O₉ groups"}, {"frequency_cm-1": 177, "symmetry": "A2′", "relative_intensity": null, "raman_active": false, "kinetic_energy": "O 50%, P 27%, K 22%", "motion": "turns P₃O₉ groups"}, {"frequency_cm-1": 180, "symmetry": "E″", "relative_intensity": null, "raman_active": true, "kinetic_energy": "O 81%, P 16%", "motion": "turns P₃O₉ groups"}, {"frequency_cm-1": 189, "symmetry": "A1″", "relative_intensity": null, "raman_active": false, "kinetic_energy": "O 79%, P 21%", "motion": "shifts P₃O₉ groups"}, {"frequency_cm-1": 199, "symmetry": "A1′", "relative_intensity": null, "raman_active": true, "kinetic_energy": "O 59%, P 41%", "motion": "turns P₃O₉ groups"}, {"frequency_cm-1": 258, "symmetry": "E″", "relative_intensity": null, "raman_active": true, "kinetic_energy": "Mg 64%, O 27%"}, {"frequency_cm-1": 284, "symmetry": "E′ (⊥ c)", "relative_intensity": 8, "raman_active": true, "kinetic_energy": "Mg 45%, O 40%"}, {"frequency_cm-1": 305, "symmetry": "A2″ (∥ c)", "relative_intensity": 19, "raman_active": false, "kinetic_energy": "Mg 64%, O 35%"}, {"frequency_cm-1": 312, "symmetry": "E′ (⊥ c)", "relative_intensity": 0, "raman_active": true, "kinetic_energy": "O 79%, P 21%", "motion": "bends P₃O₉ groups"}, {"frequency_cm-1": 332, "symmetry": "E′ (⊥ c)", "relative_intensity": 11, "raman_active": true, "kinetic_energy": "O 63%, Mg 24%", "motion": "bends P₃O₉ groups"}, {"frequency_cm-1": 346, "symmetry": "A2′", "relative_intensity": null, "raman_active": false, "kinetic_energy": "O 56%, Mg 30%", "motion": "bends P₃O₉ groups"}, {"frequency_cm-1": 353, "symmetry": "A2″ (∥ c)", "relative_intensity": 6, "raman_active": false, "kinetic_energy": "O 82%, Mg 18%", "motion": "bends P₃O₉ groups"}, {"frequency_cm-1": 362, "symmetry": "A2′", "relative_intensity": null, "raman_active": false, "kinetic_energy": "Mg 61%, O 31%", "motion": "stretches Mg–O"}, {"frequency_cm-1": 364, "symmetry": "A1′", "relative_intensity": null, "raman_active": true, "kinetic_energy": "O 85%", "motion": "bends P₃O₉ groups"}, {"frequency_cm-1": 364, "symmetry": "A1″", "relative_intensity": null, "raman_active": false, "kinetic_energy": "O 100%", "motion": "bends P₃O₉ groups"}, {"frequency_cm-1": 370, "symmetry": "E″", "relative_intensity": null, "raman_active": true, "kinetic_energy": "O 91%", "motion": "bends P₃O₉ groups"}, {"frequency_cm-1": 377, "symmetry": "E′ (⊥ c)", "relative_intensity": 0, "raman_active": true, "kinetic_energy": "O 98%", "motion": "bends P₃O₉ groups"}, {"frequency_cm-1": 387, "symmetry": "E″", "relative_intensity": null, "raman_active": true, "kinetic_energy": "O 76%, Mg 18%", "motion": "bends P₃O₉ groups"}, {"frequency_cm-1": 395, "symmetry": "E′ (⊥ c)", "relative_intensity": 21, "raman_active": true, "kinetic_energy": "O 83%, Mg 16%", "motion": "bends P₃O₉ groups"}, {"frequency_cm-1": 480, "symmetry": "E″", "relative_intensity": null, "raman_active": true, "kinetic_energy": "O 75%, P 24%", "motion": "bends P₃O₉ groups"}, {"frequency_cm-1": 483, "symmetry": "E′ (⊥ c)", "relative_intensity": 33, "raman_active": true, "kinetic_energy": "O 64%, P 36%", "motion": "bends P₃O₉ groups"}, {"frequency_cm-1": 493, "symmetry": "A2′", "relative_intensity": null, "raman_active": false, "kinetic_energy": "O 54%, P 46%", "motion": "bends P₃O₉ groups"}, {"frequency_cm-1": 494, "symmetry": "E′ (⊥ c)", "relative_intensity": 9, "raman_active": true, "kinetic_energy": "O 60%, P 35%", "motion": "bends P₃O₉ groups"}, {"frequency_cm-1": 498, "symmetry": "E″", "relative_intensity": null, "raman_active": true, "kinetic_energy": "O 64%, P 25%", "motion": "bends P₃O₉ groups"}, {"frequency_cm-1": 499, "symmetry": "A1′", "relative_intensity": null, "raman_active": true, "kinetic_energy": "O 56%, P 44%", "motion": "bends P₃O₉ groups"}, {"frequency_cm-1": 541, "symmetry": "A2″ (∥ c)", "relative_intensity": 1, "raman_active": false, "kinetic_energy": "O 73%, P 19%", "motion": "bends P₃O₉ groups"}, {"frequency_cm-1": 548, "symmetry": "A1″", "relative_intensity": null, "raman_active": false, "kinetic_energy": "O 82%, P 18%", "motion": "bends P₃O₉ groups"}, {"frequency_cm-1": 602, "symmetry": "A2′", "relative_intensity": null, "raman_active": false, "kinetic_energy": "O 100%"}, {"frequency_cm-1": 602, "symmetry": "A1′", "relative_intensity": null, "raman_active": true, "kinetic_energy": "O 99%"}, {"frequency_cm-1": 646, "symmetry": "A1′", "relative_intensity": null, "raman_active": true, "kinetic_energy": "P 59%, O 41%", "motion": "bends P₃O₉ groups"}, {"frequency_cm-1": 651, "symmetry": "A2′", "relative_intensity": null, "raman_active": false, "kinetic_energy": "P 58%, O 38%"}, {"frequency_cm-1": 756, "symmetry": "E′ (⊥ c)", "relative_intensity": 5, "raman_active": true, "kinetic_energy": "P 63%, O 37%", "motion": "stretches P–O"}, {"frequency_cm-1": 759, "symmetry": "E′ (⊥ c)", "relative_intensity": 43, "raman_active": true, "kinetic_energy": "P 63%, O 37%", "motion": "stretches P–O"}, {"frequency_cm-1": 920, "symmetry": "A1′", "relative_intensity": null, "raman_active": true, "kinetic_energy": "O 89%", "motion": "stretches P–O antisymmetrically"}, {"frequency_cm-1": 920, "symmetry": "A2′", "relative_intensity": null, "raman_active": false, "kinetic_energy": "O 89%", "motion": "stretches P–O antisymmetrically"}, {"frequency_cm-1": 1024, "symmetry": "E′ (⊥ c)", "relative_intensity": 67, "raman_active": true, "kinetic_energy": "O 81%, P 19%", "motion": "stretches P–O"}, {"frequency_cm-1": 1034, "symmetry": "E′ (⊥ c)", "relative_intensity": 95, "raman_active": true, "kinetic_energy": "O 82%, P 17%", "motion": "stretches P–O"}, {"frequency_cm-1": 1111, "symmetry": "E′ (⊥ c)", "relative_intensity": 19, "raman_active": true, "kinetic_energy": "O 81%, P 19%", "motion": "stretches P–O symmetrically"}, {"frequency_cm-1": 1121, "symmetry": "E′ (⊥ c)", "relative_intensity": 14, "raman_active": true, "kinetic_energy": "O 79%, P 21%", "motion": "stretches P–O symmetrically"}, {"frequency_cm-1": 1179, "symmetry": "A2′", "relative_intensity": null, "raman_active": false, "kinetic_energy": "O 69%, P 30%", "motion": "stretches P–O symmetrically"}, {"frequency_cm-1": 1188, "symmetry": "A1′", "relative_intensity": null, "raman_active": true, "kinetic_energy": "O 70%, P 30%", "motion": "stretches P–O symmetrically"}, {"frequency_cm-1": 1245, "symmetry": "E″", "relative_intensity": null, "raman_active": true, "kinetic_energy": "O 56%, P 44%", "motion": "stretches P–O antisymmetrically"}, {"frequency_cm-1": 1262, "symmetry": "A2″ (∥ c)", "relative_intensity": 100, "raman_active": false, "kinetic_energy": "O 55%, P 45%", "motion": "stretches P–O antisymmetrically"}, {"frequency_cm-1": 1263, "symmetry": "E″", "relative_intensity": null, "raman_active": true, "kinetic_energy": "O 56%, P 44%", "motion": "stretches P–O antisymmetrically"}, {"frequency_cm-1": 1355, "symmetry": "A1″", "relative_intensity": null, "raman_active": false, "kinetic_energy": "O 56%, P 44%", "motion": "stretches P–O antisymmetrically"}]}, "ground_state": {"method": "r²SCAN", "program": "dft", "energy_above_hull_meV_per_atom": 6, "magnetic_order": "none"}, "notes_on_the_results": {"notes": ["The second strongest line, at 1034 cm⁻¹, is 95% as strong as the strongest, so a small error could make them change places.", "The Born charges, as means over directions and each element's atoms, are 1.22 for K, 2.33 for Mg, 3.41 for P and −1.53 for O. A line's dipole needn't follow from the mean Born charges, since their principal values run from −3.12 to −0.76 for O.", "The remaining notes are on the crystal's structure and ground state.", "The crystal lies 6 meV per atom above another structure of this formula, one from our own calculations in space group R3."]}, "run_times": {"this_property": ["r²SCAN DFPT Γ-point phonons, permittivity and Born charges with their ground state (28 atoms, 48 k-points, further k-points of its own for the field's response): 70 s on 16 vCPUs (AMD EPYC)."]}}